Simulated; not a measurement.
{"fragment": "PtF6", "formula": "PtF6", "covered_by": "F*, 8 in the cell, or 5.1 a nm²", "face": "PtSi(011)", "about": "Part of a network of reactions for the thermal atomic layer deposition of PtSi on itself. The slab was cut from the crystal at rev-vdW-DF2's lattice (a = 5.657, b = 3.626, c = 5.967 Å), and is 8.2 Å thick, with its lowest 50% of atoms held and Si outermost. In rev-vdW-DF2 it had the lowest surface energy of 37 endings of 9 low-index faces that aren't polar, each in its smallest cell, at chemical potentials midway between those of the film's equilibria with its two neighbouring solids. In rev-vdW-DF2's tests of this slab with Cl, CO and an adatom, a finer k-mesh than the energies' moved an energy of adsorption by up to 0.02 eV (1.4%), and more held layers by 0.11 eV (9.7%), where the percentages are of those energies' mean size.", "method": "Plane-wave PAW DFT in our DFT code. rev-vdW-DF2 made the structures and vibrations, from starts that learned potentials proposed, and r²SCAN+rVV10, optB88-vdW and RPBE are single points on those structures. optB88-vdW is close kin to rev-vdW-DF2, so their agreement shows little. RPBE has no dispersion, so it binds large fragments too weakly, to the slab and to each other. A star marks what is adsorbed. Energies are electronic, with no zero-point energy unless they say so. PET-MAD ran with D3 dispersion. The slab is Pt48Si48, with its lowest 48 atoms held, in a cell of 1.58 nm² by 25 Å, with a dipole correction. Its k-mesh is 2×2 shifted for structures and 2×2 shifted for energies, which are extrapolated from a Gaussian smearing of 0.2 eV. Each energy had a search for lower electronic states. rev-vdW-DF2's also tested for a magnet, and the other methods have spin only where it found one. In a bond or a structure the slab's atoms are marked (s) and the layer's (l), and z is from the slab's highest atom under the layer alone. Atoms count as bonded within 1.22 times the sum of their covalent radii plus 0.1 Å, and hollows of different stacking aren't told apart. Wavenumbers are with the slab held still, so by the reduced mass the stretch of a bond to one of its atoms is too low, by up to about half where that atom is much the lighter. The layer is held still too, so the stretch of a heavy atom's bond to one of its light atoms can be several times too low. The layer's copies are spectators, and whatever the equation names is added to them. Every structure has that same count, which stay whole on the slab but are arranged anew, and its energy is taken against the layer alone, as its own search arranged it, which needn't be the lowest way. What is added can squeeze the spectators into the rest of a small cell, which can cost more than on a wide face at this coverage. Only a metal atom that is added, bare or in a complex, may bond to spectators, and not if one of its ligands is their like. Any other bond to one counts as another species, and so as another step. Whether such a layer would form, or last at a process's temperature, isn't tested here.", "the_layer_alone_in_rev-vdW-DF2": {"copies_by_their_bonds": {"F to 1 Si": 8}}, "known_errors": ["Against 9 binding energies of H, O and small molecules on Ru, Rh and Ir, derived from measurements, the mean absolute error was 0.33 eV (29% of the mean size) in rev-vdW-DF2, 0.49 (43%) in r²SCAN+rVV10, 0.33 (29%) in optB88-vdW and 0.29 (25%) in RPBE. In rev-vdW-DF2, all of them were too strong. RPBE's error is mostly that of NH₃ and two alkanes, which it binds too weakly or not at all. In rev-vdW-DF2, 7 differences between them of over 0.2 eV (0.61 on average) were 25% off, and 100% had the right sign. So rev-vdW-DF2 missed our pass mark (0.2 eV and 25%, with differences under 50% off and 85% right in sign). Trends between faces are barely tested. No measured case had a halogen, a precursor or a large ligand, or was on Mo or a compound.", "In all 26 whole reactions that were checked against tabulated enthalpies (of metal halides, carbonyls and RuO₄), all four methods put the way from the gaseous precursor to the film too far uphill, by a mean 1.6 to 1.9 eV a molecule (47% to 57% of the mean size). Their spread doesn't show this error, and how it's shared among the steps is unknown.", "That check is of clean faces. Among spectators only two values were checked, water's binding among O on Ru and CO's barrier to burning among O on Rh (with 0.44 of a layer, against the measured 0.5), and the mean absolute error was 0.18 eV (20% of the mean size) in rev-vdW-DF2, 0.33 (37%) in r²SCAN+rVV10, 0.18 (21%) in optB88-vdW and 0.27 (30%) in RPBE. These are too few for a pass.", "A lower arrangement may exist. A fragment that is no step's reactant has seldom had such a start.", "Of 161 random states and tops on covered faces, a search twice as long from another seed found one lower by over 0.1 eV for 29 (18%), by 1.12 eV at most, and only a higher one for 25. It found one for 1 of the 2 that had none.", "In 14 random cases with no spin in the narrower cells, VASP's r²SCAN+rVV10 gave the saddles' heights over their two ends within 0.008 eV of this program's on average (1.0% of their mean size), and 0.04 eV at worst."], "search": "The learned potential PET-MAD relaxed 56 starts, and then 32 changes to the lowest. The starts brought the free molecule down onto the layer or into a hole in it, or took its poses from the clean face, so a lower form may lie behind a barrier. Some were set aside, as one of the slab's atoms left its site (21 starts); it broke up (1 start). Another learned potential relaxed the lowest again. DFT relaxed 5 of the proposed structures.", "reaction": "PtF6(g) → PtF6*", "its_energy_eV": {"covered": {"rev-vdW-DF2": -4.01, "r²SCAN+rVV10": -4.76, "optB88-vdW": -4.37, "RPBE": -2.67, "range": "2.09 eV, 53% of their mean size (0.75 eV without RPBE)", "signs": "agree"}, "clean": {"rev-vdW-DF2": -6.41, "r²SCAN+rVV10": -7.24, "optB88-vdW": -6.62, "RPBE": -5.53}}, "rise_from_the_clean_face_eV": {"rev-vdW-DF2": 2.41, "r²SCAN+rVV10": 2.48, "optB88-vdW": 2.25, "RPBE": 2.87, "range": "0.62 eV, 25% of their mean size (0.23 eV without RPBE)", "signs": "agree"}, "in_rev-vdW-DF2": {"bonded": "F to 1 Si (×2)", "bonded_on_the_clean_face": "F to 1 Si (×2)", "bonds_to_the_slab_Å": {"F2–Si(s)": [1.75], "F5–Si(s)": [1.67]}, "own_bonds_Å": {"Pt1–F2": 2.11, "Pt1–F3": 1.89, "Pt1–F4": 1.88, "Pt1–F5": 2.15, "Pt1–F6": 1.91, "Pt1–F7": 2.01}, "bader_charge_e": -1.73, "bader_charges_e": {"Pt1": 1.86, "F2": -0.78, "F3": -0.46, "F4": -0.45, "F5": -0.78, "F6": -0.51, "F7": -0.61}, "work_function_eV": {"the_layer_alone": 6.17, "with_it": 7.16}, "to_the_nearest_spectators_Å": ["F2–F(l) 2.38", "F5–F(l) 2.41", "F4–F(l) 2.87"], "structure_Å": "Pt1 0.00 0.00 2.74; F2 0.15 1.56 1.33; F3 0.00 -1.48 3.92; F4 -1.76 0.47 3.23; F5 2.01 -0.45 2.16; F6 0.81 1.11 4.07; F7 -0.81 -1.11 1.28; Si(s) -1.05 2.21 0.24; Si(s) 2.88 -0.46 0.72; F(l) -1.87 2.80 1.51; F(l) 4.17 -1.17 1.35; F(l) -3.91 -0.29 1.50"}, "doubts": ["Some of these results are doubtful; see the notes after them."], "notes_on_the_results": {"doubts": ["PtF6*, with the layer, moves an atom of the slab by about 1.32 Å, so it doesn't simply lie on the face as that was cut.", "In rev-vdW-DF2 2 of 5 starts of PtF6* didn't stay as they were. The lowest of those became PtF2* + 4 F*, 5.72 eV below the given state, which may be short-lived.", "In rev-vdW-DF2 1 of 4 starts of PtF6* on the clean face didn't stay as they were. The lowest of those became Pt* + 6 F*, 9.68 eV below the given state, which may be short-lived.", "On PET-MAD 42 of 112 starts of PtF6* on the clean face broke up, so it may split as it lands. Its state is only the lowest that stayed whole."]}, "run_times": ["a search for a fragment's layers with the learned potential PET-MAD (120 atoms): 4,439 s on 16 vCPUs (AMD EPYC).", "anneals by molecular dynamics, and relaxations with a learned potential, and not DFT (104 atoms): 102 s on one shared H100.", "relaxations with a learned potential, and not DFT, 2 runs (104 to 111 atoms): 1 s each on one shared H100.", "rev-vdW-DF2 relaxation of a slab in our DFT code, 8 runs (104 to 111 atoms): 104 to 1,841 s each on 16 vCPUs (AMD EPYC, Intel Xeon).", "rev-vdW-DF2 single point on a slab in our DFT code, with a search for lower electronic states, 3 runs (104 to 111 atoms): 52 to 448 s each on 16 vCPUs (AMD EPYC, Intel Xeon).", "a search for a fragment's poses with the learned potential PET-MAD (103 atoms): 960 s on 16 vCPUs (AMD EPYC).", "a search for a fragment's poses among spectators with the learned potential PET-MAD (111 atoms): 557 s on 16 vCPUs (Intel Xeon).", "r²SCAN+rVV10 single point on a slab in our DFT code, with a search for lower electronic states, 2 runs (104 to 111 atoms): 169 to 228 s each on 16 vCPUs (AMD EPYC).", "optB88-vdW single point on a slab in our DFT code, with a search for lower electronic states, 2 runs (104 to 111 atoms): 37 to 65 s each on 16 vCPUs (AMD EPYC).", "RPBE single point on a slab in our DFT code, with a search for lower electronic states, 2 runs (104 to 111 atoms): 36 to 61 s each on 16 vCPUs (AMD EPYC).", "rev-vdW-DF2 force constants of an adsorbate by finite differences in our DFT code, 2 runs (111 atoms): 380 to 1,744 s each on 16 vCPUs (AMD EPYC, Intel Xeon)."]}